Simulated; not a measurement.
{"formula": "YbAs", "space_group": "Fm-3m", "property": "the elastic constants, and the bulk, shear and Young's moduli", "method": {"name": "small strains, starting from the crystal as relaxed in revPBE+D3", "program": "our DFT code", "run_in": "revPBE+D3", "as_run": ["Our DFT code strained the relaxed crystal, in revPBE+D3."], "in_general": "The cell is strained slightly along each independent direction, its atoms are relaxed, and the elastic constants are read from the stresses, in the ground state's own method and magnetic order. The moduli are Hill's means for a dense polycrystal at 0 K. They say how a perfect crystal gives at first, and nothing of when it yields or breaks. Our DFT code, VASP or ABINIT gives the forces and stresses, and our own scripts fit the constants to them. Outside our DFT code they also relax the atoms, and they correct VASP's stress for its cutoff."}, "notes": ["Our DFT code strained the relaxed crystal, in revPBE+D3."], "caution": "Some of these results are doubtful; see the notes after them.", "values": {"bulk_modulus_in_GPa": 65, "shear_modulus_in_GPa": 34, "Young's_modulus_in_GPa": 87}, "structure": {"cell": {"a": 5.684}, "sites": [["Yb", "4a", 0, 0, 0], ["As", "4b", 0.5, 0.5, 0.5]], "relaxed_in": "revPBE+D3", "starting_structure": "a measured one from the Crystallography Open Database"}, "notes_on_the_results": {"notes": ["Elastic constants in GPa (atoms relaxed under strains of about 2%): C₁₁ = 179, C₁₂ = 8.4, C₄₄ = 16.4.", "A polycrystal, by Hill's mean: bulk modulus 65.4 GPa, shear modulus 34.1 GPa, Young's modulus 87.2 GPa, Poisson's ratio 0.28. The crystal is so anisotropic that the mean is only a rough guide, since Reuss's and Voigt's bounds put the shear modulus between 24.2 and 44.0 GPa."]}, "run_times": {"this_calculation": ["Our DFT code, revPBE+D3 relaxation in a fixed cell for the elastic constants, 2 runs (2 atoms, 20×20×20 k-mesh, 1 step): 8 to 9 s each on 16 vCPUs."]}}